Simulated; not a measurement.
{"formula": "Nb3Ru2Ir", "space_group": "Cmmm", "property": "electric field gradients and quadrupole couplings", "method": {"name": "r²SCAN", "program": "dft", "known_error": "These runs use's own PAW data, which differ from the ground state's."}, "notes": ["The gradients are for atoms at rest. Vzz is the tensor's principal value of largest size. A coupling is the size of eQVzz/h, for the isotope's tabulated quadrupole moment Q (Stone, IAEA, INDC(NDS)-0833, 2021). A site's number counts its element's sites in the structure's order.", "Spin–orbit coupling is left out, which can move the gradients at and beside Ir. In our tests it moved some heavy elements' by next to nothing, and Bi's in Bi₂Se₃ by over half."], "caution": "Some of these results are doubtful; see the notes after them.", "values": {"sites": {"Nb1": {"Vzz_1e21_V_per_m2": -0.7, "asymmetry": 0.12, "isotope": "93Nb", "quadrupole_coupling_size_MHz": 5.44, "highest_NQR_line_MHz": 0.906}, "Nb2": {"Vzz_1e21_V_per_m2": 0.93, "asymmetry": 0.84, "isotope": "93Nb", "quadrupole_coupling_size_MHz": 7.19, "highest_NQR_line_MHz": 1.13}, "Ru1": {"Vzz_1e21_V_per_m2": 6.96, "asymmetry": 0.01, "isotope": "101Ru", "quadrupole_coupling_size_MHz": 77.4, "highest_NQR_line_MHz": 23.2}, "Ru2": {"Vzz_1e21_V_per_m2": 2.71, "asymmetry": 0.1, "isotope": "101Ru", "quadrupole_coupling_size_MHz": 30.2, "highest_NQR_line_MHz": 9.03}, "Ru3": {"Vzz_1e21_V_per_m2": 6.13, "asymmetry": 0.02, "isotope": "101Ru", "quadrupole_coupling_size_MHz": 68.1, "highest_NQR_line_MHz": 20.4}, "Ir": {"Vzz_1e21_V_per_m2": 5.5, "asymmetry": 0.03, "Vzz_axis": "along c", "isotope": "191Ir", "quadrupole_coupling_size_MHz": 109, "highest_NQR_line_MHz": 54.3}}}, "structure": {"cell": {"a": 4.195, "b": 12.605, "c": 7.193}, "sites": [["Nb", "4k", 0, 0, 0.2468], ["Nb", "8n", 0, 0.3339, 0.2428], ["Ru", "2b", 0.5, 0, 0], ["Ru", "2c", 0.5, 0, 0.5], ["Ru", "4i", 0, 0.1664, 0], ["Ir", "4j", 0, 0.1688, 0.5]], "relaxed_in": "r²SCAN", "starting_structure": "a calculated one from the Alexandria database"}, "ground_state": {"method": "r²SCAN", "program": "dft", "energy_above_hull_meV_per_atom": 107, "magnetic_order": "none"}, "notes_on_the_results": {"notes": ["At Ir, a coarser mesh of k-points changes the gradient by 15%.", "By Löwdin's projections in the DFT code, Ir's d orbitals hold 7.91 electrons, and dxy + dx²−y² − (dxz + dyz)/2 − dz² is −0.03, with z along the axis of Vzz. These counts move charge from anions to cations, so they compare only between sites with like neighbours, and to about 0.03 electron. A positive imbalance makes Vzz more positive, but uneven p orbitals, which aren't counted, often outweigh it.", "The gradient at Ir is less sure than the known error says.", "At Nb1, Nb2, Ru1, Ru2 and Ru3, a coarser mesh of k-points may change the gradient by up to a quarter, or by 0.04 × 10²¹ V/m² where it is small.", "Where the asymmetry is near 1, Vzz's sign and axis say little."]}, "run_times": {"this_property": ["r²SCAN single point with electric field gradients (12 atoms, 900 k-points): 2.6 min on 4 vCPUs (Intel Xeon).", "r²SCAN single point with electric field gradients on a coarser k-mesh as a check (12 atoms, 480 k-points): 53 s on 4 vCPUs (Intel Xeon).", "r²SCAN single point (12 atoms, 480 k-points): 30 s on 16 vCPUs (Intel Xeon).", "Together these used 22 vCPU-minutes."]}}